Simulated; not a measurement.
{"formula": "K3YTa2O8", "space_group": "P-3m1", "property": "refractive index and optical absorption", "method": {"name": "r²SCAN by independent particles, moved to HSE06's gap, without excitons, local fields, phonons or spin–orbit coupling", "program": "dft", "known_error": "In our tests on 54 crystals with direct gaps over 1.2 eV, it missed the refractive index measured below the gap by 3% on average, while Abbe numbers were about a quarter too high, and absorption near the edge was often only half the measured."}, "notes": ["The onsets share the error of HSE06's gap. In our tests on 35 oxides of early transition metals to which it gave over 4 eV, HSE06's gap was always wider than the measured one, mostly an edge of absorption, by 1.0 eV on average.", "The remaining notes are on the crystal's structure and ground state.", "In a wide-gap oxide of Ti, V, Nb, Ta, Mo or W, the gap in r²SCAN is typically 0 to 15% below the measured edge of absorption, by our tests."], "values": {"refractive_index_at_long_wavelengths": 1.75, "electronic_permittivity": 3.05, "refractive_index_at_589_nm": 1.77, "refractive_index_at_589_nm_by_polarisation": {"across c": 1.75, "along c": 1.82}, "birefringence_at_long_wavelengths": 0.065, "birefringence_at_589_nm": 0.069, "abbe_number": 44, "onset_of_direct_absorption_at_1_per_μm_eV": 6.15, "onset_above_band_gap_eV": 0.29, "onset_of_direct_absorption_at_10_per_μm_eV": 6.7, "direct_absorption_at_589_nm_per_μm": 0, "efficiency_of_an_ideal_solar_cell_0.5_μm_thick_by_direct_absorption_percent": 0.0}, "structure": {"cell": {"a": 6.1, "c": 7.615}, "sites": [["K", "1a", 0, 0, 0], ["K", "2d", "1/3", "2/3", 0.3336], ["Y", "1b", 0, 0, 0.5], ["Ta", "2d", "1/3", "2/3", 0.7725], ["O", "2d", "1/3", "2/3", 0.0092], ["O", "6i", 0.1697, 0.8303, 0.6796]], "relaxed_in": "r²SCAN", "starting_structure": "a calculated one from the Alexandria database"}, "ground_state": {"method": "r²SCAN", "program": "dft", "energy_above_hull_meV_per_atom": 59, "magnetic_order": "none"}, "notes_on_the_results": {"notes": ["Every transition is moved up by 0.91 eV, which makes the least direct gap 5.93 eV, as in HSE06. The band gap in HSE06 is 5.86 eV, and without phonons nothing is absorbed between the two.", "The transition across r²SCAN's least direct gap, at Γ, is weak: its Kane energy 2|p|²/m is 0.73 eV, as a mean over polarisations (1.1 across c and 0.00 along c). That is summed over the 2 transitions within about 0.03 eV of the lowest. The first transition at that point whose mean Kane energy is 1 eV or more lies 0.27 eV higher.", "Some polarisation reaches 1 per μm at 6.03 eV, and at 6.19 eV all of them do, a spread of 0.16 eV. By axis, it is first reached at 6.03 eV across c and 6.19 eV along c.", "Up to 13 eV, the mean ε₂, smoothed by 0.1 eV, has peaks of 4.6 at 8.1 eV and 4.1 at 10.3 eV."]}, "run_times": {"this_property": ["HSE06 single point with band energies (14 atoms, 18 k-points, bands at 2 k-points): 15 s on 16 vCPUs (Intel Xeon).", "r²SCAN single point with independent-particle optics (14 atoms, 100 k-points, 121 bands, k·p interpolation between the k-points): 82 s on 4 vCPUs (Intel Xeon).", "r²SCAN single point with independent-particle optics (14 atoms, 100 k-points, 1 k-point for the optics, 45 empty bands): 20 s on 4 vCPUs (Intel Xeon).", "Together these used 11 vCPU-minutes."]}}